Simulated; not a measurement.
{"material": "amorphous Zn₁O₀.₇₃N₀.₁₈ on monolayer WS₂", "family": "amorphous insulators on monolayer channels", "design": {"channel": "WS2", "host": "Zn", "guest": null, "share": 0.3, "nitrogen": 0.2}, "what": "one periodic stack of amorphous Zn₁O₀.₇₃N₀.₁₈ and monolayer WS₂, with two interfaces", "formula": "W12Zn84H8N16O64S24", "method": "A stack is periodic, with one perfect trigonal prismatic sheet of 12 formula units between the two faces of a film of the insulator. The film was melted and quenched alone by the learned potential PET-MAD, with every mass set to 25 u, and four hydrogens on each face, which extra anions balance (two H₂O in an oxide). Restraints kept it within 21 Å, the anions apart, and each hydrogen on an anion near its face. That potential, with D3's dispersion, laid the sheet on the film and set the stack's height. Then r²SCAN+rVV10 relaxed its atoms for up to about eight steps at Γ, and r²SCAN at one other k-point lined up the sheet and the film's middle by the potentials at their atoms. The insulator's edges are medians over 5 cells of the glass alone, which PET-MAD quenched and r²SCAN relaxed. They are from PBE0 with 1/ε∞ of exact exchange, in one snapshot of PET-MAD's zero-point and 300 K vibrations. The sheet is cut from the 2H crystal, as r²SCAN+rVV10 relaxes that. Its edges are the free sheet's in HSE06, each moved as spin–orbit coupling moves r²SCAN's. The code is our DFT code, but for the crystal, the spin–orbit shifts and the glass's ε∞, which are VASP's.", "check_against_measurements": {"summary": "This method failed its check, against 20 barriers for holes by photoemission on MoS₂ and WS₂ of one or more layers. A change of insulator was 1.31 eV off (root mean square), where 0.5 was allowed and predicting no change gives 1.28. The values were 1.0 eV off, and the worst, one each of TiO₂ and ZnO, 2.5 eV. Three changes of channel on silica were 0.95 eV off, against 0.57. Six conduction edges by internal photoemission were from 0.4 eV too low to 1.4 eV too high. These figures are from before hydrogen was tethered to the anions in the melt. The channel's gap, which the barrier for electrons subtracts, is unchecked, as are the density, the permittivity and the bonds.", "properties": {}}, "caveats": ["The barriers rest on the dipoles of the film's faces, which the potential and the assumed amount of hydrogen set, and the standard errors leave that out. The potential feels no long-range field, and nothing keeps a film unpolarised. So a stack's barriers are for the film's middle, between faces whose own can differ by 2 eV. An insulator that is grown on a sheet may meet it quite differently, and its screening of the sheet's gap isn't included.", "A stack has a gap if r²SCAN gives it over 0.3 eV at its one k-point. The others are averaged in, and the mean is unsound if they are the majority.", "By our own rule, a cell is partly crystallised if its cations' strongest Bragg peak is over half a perfect crystal's. Glassy ones have 0.15 to 0.4 of it, and some lie between.", "The hybrid's gaps of these glasses can miss those of real films by about 2 eV either way. Silica's is 9.9 eV against a measured 8.9 (Afanas'ev and Stesmans, 2000).", "The quick quench leaves defects in some films, such as molecules of water, or silicon with under four anions."], "this_stack": {"electron_barrier_ev": 0.313, "hole_barrier_ev": -0.242, "r2scan_gap_at_one_k_point_ev": 0.827}, "mean_of_all_stacks": {"electron_barrier_ev": 0.245, "hole_barrier_ev": -0.177, "percent_with_a_gap": 100.0}, "partly_crystallised": false, "strongest_bragg_peak_of_the_cations": 0.191, "closest_pair_across_without_hydrogen": {"atoms": "S–Zn", "angstrom": 2.44}, "hydrogens_on_no_anion": 0, "oxygens_with_two_or_more_hydrogens": 0, "quench_ps": 16.5, "structure_from_learned_potential": {"lattice_angstrom": [[10.97, 0.0, 0.0], [-5.485, 9.5, 0.0], [0.0, 0.0, 27.801]], "sites_fractional": [["W", 0.1418, 0.6382, 0.0456], ["S", 0.8094, 0.3053, 0.9891], ["S", 0.808, 0.3027, 0.0984], ["W", 0.3083, 0.9716, 0.0444], ["S", 0.9768, 0.6399, 0.9889], ["S", 0.9753, 0.639, 0.1017], ["W", 0.1428, 0.1374, 0.0442], ["S", 0.8096, 0.8054, 0.9883], ["S", 0.8094, 0.807, 0.1011], ["W", 0.3092, 0.4722, 0.0447], ["S", 0.9765, 0.139, 0.9876], ["S", 0.9786, 0.1387, 0.0998], ["W", 0.4762, 0.8048, 0.0447], ["S", 0.1433, 0.4736, 0.9889], ["S", 0.1426, 0.4709, 0.1014], ["W", 0.4765, 0.3053, 0.0442], ["S", 0.1422, 0.9705, 0.988], ["S", 0.1428, 0.9728, 0.101], ["W", 0.6429, 0.6388, 0.0448], ["S", 0.3084, 0.3043, 0.9888], ["S", 0.3094, 0.3049, 0.1006], ["W", 0.8097, 0.9722, 0.0443], ["S", 0.4758, 0.6379, 0.9885], ["S", 0.476, 0.6384, 0.101], ["W", 0.6396, 0.1354, 0.0435], ["S", 0.3089, 0.8038, 0.9893], ["S", 0.3099, 0.8064, 0.1013], ["W", 0.8095, 0.4742, 0.0449], ["S", 0.475, 0.1381, 0.9874], ["S", 0.4749, 0.1384, 0.0995], ["W", 0.9761, 0.8056, 0.045], ["S", 0.6436, 0.4729, 0.9883], ["S", 0.6421, 0.4715, 0.101], ["W", 0.9787, 0.3053, 0.0443], ["S", 0.6422, 0.9705, 0.9878], ["S", 0.6428, 0.9724, 0.1004], ["Zn", 0.7258, 0.6023, 0.8252], ["N", 0.8498, 0.4615, 0.5792], ["Zn", 0.46, 0.783, 0.621], ["O", 0.9864, 0.0912, 0.7547], ["Zn", 0.6122, 0.6273, 0.7463], ["Zn", 0.7528, 0.9762, 0.2411], ["Zn", 0.2419, 0.4587, 0.623], ["Zn", 0.3096, 0.4394, 0.7195], ["Zn", 0.7794, 0.2195, 0.1792], ["O", 0.8958, 0.1379, 0.2805], ["O", 0.4433, 0.079, 0.8443], ["Zn", 0.5397, 0.5076, 0.6439], ["O", 0.3073, 0.9972, 0.4918], ["Zn", 0.9288, 0.4186, 0.6405], ["O", 0.2469, 0.8433, 0.3645], ["Zn", 0.7421, 0.218, 0.6939], ["Zn", 0.1243, 0.5037, 0.7821], ["Zn", 0.4514, 0.0465, 0.6757], ["O", 0.564, 0.6342, 0.8161], ["O", 0.6095, 0.1633, 0.6362], ["O", 0.6476, 0.4093, 0.8015], ["Zn", 0.2842, 0.9605, 0.5617], ["N", 0.6598, 0.9047, 0.5991], ["Zn", 0.4434, 0.4428, 0.5401], ["Zn", 0.2396, 0.0018, 0.8504], ["Zn", 0.8851, 0.783, 0.2854], ["O", 0.8794, 0.6659, 0.3489], ["O", 0.3179, 0.4702, 0.4345], ["O", 0.8662, 0.3934, 0.2129], ["Zn", 0.9987, 0.6461, 0.8653], ["O", 0.4319, 0.6029, 0.6374], ["O", 0.6567, 0.169, 0.5253], ["O", 0.0076, 0.368, 0.5097], ["Zn", 0.2803, 0.2199, 0.6113], ["O", 0.9614, 0.0004, 0.3785], ["Zn", 0.2351, 0.2421, 0.9012], ["O", 0.8819, 0.7299, 0.8613], ["Zn", 0.2203, 0.5147, 0.297], ["Zn", 0.8637, 0.2969, 0.2813], ["O", 0.175, 0.4223, 0.2251], ["O", 0.2545, 0.5846, 0.728], ["O", 0.5356, 0.424, 0.3769], ["O", 0.1978, 0.7348, 0.2352], ["Zn", 0.3089, 0.7087, 0.3833], ["O", 0.1186, 0.1648, 0.4731], ["O", 0.5931, 0.1899, 0.2027], ["Zn", 0.6166, 0.8303, 0.8166], ["Zn", 0.3119, 0.8083, 0.8258], ["Zn", 0.8341, 0.6275, 0.5793], ["Zn", 0.0706, 0.9115, 0.6531], ["Zn", 0.6792, 0.396, 0.2344], ["O", 0.1284, 0.5485, 0.6239], ["Zn", 0.7644, 0.2718, 0.417], ["O", 0.8304, 0.4361, 0.699], ["O", 0.2377, 0.415, 0.8912], ["Zn", 0.3968, 0.7512, 0.5185], ["N", 0.9121, 0.2463, 0.3923], ["N", 0.0378, 0.8066, 0.442], ["Zn", 0.3791, 0.4814, 0.8374], ["O", 0.56, 0.9427, 0.2635], ["Zn", 0.3135, 0.2915, 0.4442], ["Zn", 0.7217, 0.8117, 0.6519], ["Zn", 0.8623, 0.6277, 0.6901], ["O", 0.3644, 0.0482, 0.2949], ["Zn", 0.9628, 0.1474, 0.4366], ["Zn", 0.2018, 0.7975, 0.4685], ["O", 0.2417, 0.3235, 0.3181], ["O", 0.9797, 0.5539, 0.7976], ["N", 0.5536, 0.1396, 0.4101], ["Zn", 0.3872, 0.4712, 0.3626], ["O", 0.3118, 0.345, 0.7827], ["N", 0.0772, 0.775, 0.6964], ["O", 0.1835, 0.8631, 0.796], ["Zn", 0.6525, 0.3298, 0.597], ["N", 0.4073, 0.1097, 0.7326], ["Zn", 0.1369, 0.153, 0.3533], ["Zn", 0.6782, 0.7826, 0.5522], ["Zn", 0.591, 0.0374, 0.5824], ["Zn", 0.7688, 0.8697, 0.4094], ["Zn", 0.8632, 0.9006, 0.7325], ["O", 0.7253, 0.1877, 0.763], ["Zn", 0.1531, 0.0117, 0.4565], ["O", 0.9306, 0.0935, 0.5566], ["O", 0.1863, 0.17, 0.2223], ["Zn", 0.5324, 0.2718, 0.8471], ["O", 0.7134, 0.7988, 0.2705], ["Zn", 0.7796, 0.0831, 0.5186], ["Zn", 0.8544, 0.133, 0.7927], ["N", 0.0298, 0.4873, 0.3008], ["O", 0.4009, 0.8786, 0.5679], ["Zn", 0.048, 0.8529, 0.3726], ["O", 0.2175, 0.3014, 0.667], ["Zn", 0.2287, 0.9439, 0.7323], ["O", 0.3882, 0.8472, 0.6745], ["Zn", 0.4986, 0.648, 0.4514], ["O", 0.4938, 0.3577, 0.5971], ["O", 0.28, 0.6164, 0.8324], ["O", 0.8459, 0.0929, 0.1875], ["Zn", 0.2176, 0.0681, 0.267], ["O", 0.6675, 0.9261, 0.3633], ["Zn", 0.4428, 0.2925, 0.7484], ["O", 0.0267, 0.3126, 0.8102], ["Zn", 0.023, 0.4233, 0.3651], ["O", 0.0762, 0.9049, 0.3011], ["Zn", 0.1296, 0.1933, 0.805], ["Zn", 0.7031, 0.6054, 0.3749], ["N", 0.926, 0.963, 0.6628], ["Zn", 0.9982, 0.9554, 0.5663], ["Zn", 0.6318, 0.617, 0.2444], ["O", 0.1935, 0.7999, 0.8838], ["O", 0.1186, 0.5764, 0.4106], ["O", 0.2557, 0.3553, 0.5674], ["Zn", 0.8678, 0.5227, 0.3052], ["Zn", 0.0576, 0.3796, 0.8751], ["N", 0.3849, 0.6337, 0.3341], ["O", 0.7435, 0.6425, 0.6412], ["O", 0.4713, 0.3327, 0.4875], ["O", 0.7603, 0.0015, 0.4577], ["Zn", 0.4976, 0.1567, 0.4776], ["Zn", 0.5201, 0.0698, 0.7802], ["Zn", 0.1585, 0.486, 0.4637], ["Zn", 0.3731, 0.0434, 0.3733], ["Zn", 0.5542, 0.1251, 0.2732], ["O", 0.8095, 0.6058, 0.2504], ["Zn", 0.591, 0.2888, 0.3577], ["N", 0.7932, 0.4405, 0.4502], ["Zn", 0.9352, 0.9266, 0.8593], ["O", 0.4827, 0.8741, 0.7885], ["O", 0.1932, 0.651, 0.5093], ["Zn", 0.8477, 0.0638, 0.621], ["Zn", 0.0067, 0.7247, 0.7677], ["Zn", 0.025, 0.1898, 0.2214], ["O", 0.6406, 0.8027, 0.7185], ["O", 0.2637, 0.1309, 0.3979], ["O", 0.8222, 0.709, 0.7536], ["O", 0.5032, 0.4608, 0.7113], ["Zn", 0.0478, 0.537, 0.2297], ["N", 0.849, 0.7784, 0.5431], ["Zn", 0.1864, 0.6848, 0.6783], ["Zn", 0.5544, 0.7944, 0.3147], ["O", 0.9032, 0.2325, 0.6596], ["O", 0.7954, 0.9689, 0.8341], ["N", 0.6868, 0.6804, 0.436], ["Zn", 0.4481, 0.7688, 0.7272], ["O", 0.9479, 0.4619, 0.8924], ["Zn", 0.6334, 0.4676, 0.4518], ["Zn", 0.2218, 0.8348, 0.2961], ["N", 0.6937, 0.3105, 0.2996], ["O", 0.5118, 0.4335, 0.2305], ["Zn", 0.9581, 0.6025, 0.4274], ["Zn", 0.3245, 0.3466, 0.2514], ["Zn", 0.0597, 0.5333, 0.5573], ["N", 0.1803, 0.0202, 0.5974], ["N", 0.1252, 0.0828, 0.8621], ["O", 0.4323, 0.7922, 0.4448], ["Zn", 0.8629, 0.7554, 0.4767], ["O", 0.4967, 0.6418, 0.5244], ["Zn", 0.8042, 0.3994, 0.7712], ["Zn", 0.5844, 0.9765, 0.4196], ["Zn", 0.8201, 0.375, 0.5124], ["Zn", 0.0334, 0.164, 0.689], ["O", 0.4527, 0.3628, 0.8845], ["Zn", 0.0917, 0.2555, 0.5308], ["Zn", 0.8473, 0.0924, 0.3468], ["H", 0.2223, 0.4584, 0.1947], ["H", 0.2098, 0.7908, 0.207], ["H", 0.5194, 0.1595, 0.1788], ["H", 0.4871, 0.8899, 0.2402], ["H", 0.2254, 0.7982, 0.9162], ["H", 0.2589, 0.5884, 0.8659], ["H", 0.9152, 0.4457, 0.9252], ["H", 0.5076, 0.4173, 0.9118]]}, "structure_after_r2scan": {"lattice_angstrom": [[10.97, 0.0, 0.0], [-5.485, 9.5, 0.0], [0.0, 0.0, 27.801]], "sites_fractional": [["W", 0.1126, 0.5951, 0.0447], ["S", 0.7812, 0.2627, 0.9869], ["S", 0.7806, 0.2611, 0.0977], ["W", 0.2804, 0.9292, 0.0438], ["S", 0.9487, 0.5991, 0.9881], ["S", 0.947, 0.5964, 0.1012], ["W", 0.1144, 0.0948, 0.0432], ["S", 0.781, 0.7618, 0.9877], ["S", 0.781, 0.7637, 0.1009], ["W", 0.281, 0.4297, 0.0442], ["S", 0.948, 0.0949, 0.9862], ["S", 0.95, 0.0954, 0.0994], ["W", 0.4491, 0.7622, 0.0445], ["S", 0.115, 0.4306, 0.9879], ["S", 0.1129, 0.4274, 0.1008], ["W", 0.4489, 0.2627, 0.0436], ["S", 0.1136, 0.9276, 0.9869], ["S", 0.1152, 0.9304, 0.1007], ["W", 0.6143, 0.5958, 0.0446], ["S", 0.2812, 0.263, 0.9879], ["S", 0.2813, 0.2616, 0.1001], ["W", 0.7816, 0.9297, 0.0437], ["S", 0.4481, 0.5956, 0.9877], ["S", 0.4475, 0.5952, 0.1012], ["W", 0.613, 0.0937, 0.0429], ["S", 0.2813, 0.7608, 0.9888], ["S", 0.2812, 0.7628, 0.1007], ["W", 0.7823, 0.4313, 0.0437], ["S", 0.4465, 0.0949, 0.9866], ["S", 0.4474, 0.0954, 0.0995], ["W", 0.9482, 0.7633, 0.0445], ["S", 0.616, 0.4311, 0.9876], ["S", 0.615, 0.4285, 0.1007], ["W", 0.949, 0.2615, 0.0432], ["S", 0.614, 0.9273, 0.9869], ["S", 0.6158, 0.9301, 0.1005], ["Zn", 0.741, 0.6221, 0.8291], ["N", 0.8582, 0.4716, 0.5795], ["Zn", 0.4661, 0.7871, 0.6241], ["O", 0.988, 0.0996, 0.7555], ["Zn", 0.6198, 0.6282, 0.748], ["Zn", 0.7593, 0.9912, 0.2404], ["Zn", 0.2436, 0.4617, 0.6225], ["Zn", 0.3229, 0.4603, 0.716], ["Zn", 0.7971, 0.2463, 0.1849], ["O", 0.9036, 0.1444, 0.282], ["O", 0.4475, 0.0902, 0.843], ["Zn", 0.545, 0.5113, 0.6443], ["O", 0.319, 0.0065, 0.4923], ["Zn", 0.9331, 0.4231, 0.6408], ["O", 0.253, 0.8514, 0.3643], ["Zn", 0.7457, 0.2237, 0.6939], ["Zn", 0.1314, 0.5079, 0.7824], ["Zn", 0.4536, 0.0545, 0.6719], ["O", 0.5739, 0.6418, 0.8178], ["O", 0.6181, 0.1673, 0.6354], ["O", 0.685, 0.4315, 0.8123], ["Zn", 0.2932, 0.968, 0.5622], ["N", 0.6627, 0.9056, 0.6022], ["Zn", 0.4521, 0.4491, 0.54], ["Zn", 0.2451, 0.0112, 0.848], ["Zn", 0.8951, 0.8054, 0.2876], ["O", 0.8834, 0.6863, 0.3485], ["O", 0.3226, 0.4766, 0.4339], ["O", 0.8649, 0.4358, 0.1971], ["Zn", 0.01, 0.6573, 0.8656], ["O", 0.4311, 0.6035, 0.6428], ["O", 0.6612, 0.1858, 0.5281], ["O", 0.9988, 0.3569, 0.5063], ["Zn", 0.2887, 0.2273, 0.6115], ["O", 0.9632, 0.004, 0.3819], ["Zn", 0.2383, 0.2519, 0.899], ["O", 0.8942, 0.743, 0.8679], ["Zn", 0.2224, 0.5303, 0.2924], ["Zn", 0.8647, 0.2942, 0.2966], ["O", 0.1624, 0.4365, 0.2243], ["O", 0.2587, 0.5945, 0.7288], ["O", 0.5416, 0.438, 0.3753], ["O", 0.1899, 0.7457, 0.2369], ["Zn", 0.3171, 0.7163, 0.3821], ["O", 0.1254, 0.1729, 0.4726], ["O", 0.5994, 0.2004, 0.2036], ["Zn", 0.6228, 0.8375, 0.8142], ["Zn", 0.3167, 0.8144, 0.8232], ["Zn", 0.838, 0.6358, 0.5805], ["Zn", 0.0739, 0.9168, 0.653], ["Zn", 0.6942, 0.416, 0.2325], ["O", 0.133, 0.5533, 0.6237], ["Zn", 0.7735, 0.2789, 0.4156], ["O", 0.8379, 0.4428, 0.7], ["O", 0.2474, 0.4291, 0.8942], ["Zn", 0.3966, 0.748, 0.5231], ["N", 0.9179, 0.2538, 0.3864], ["N", 0.0534, 0.8137, 0.4446], ["Zn", 0.3863, 0.4895, 0.8363], ["O", 0.5674, 0.9557, 0.2641], ["Zn", 0.3205, 0.2976, 0.4429], ["Zn", 0.7272, 0.8172, 0.6544], ["Zn", 0.8657, 0.6319, 0.6902], ["O", 0.3702, 0.0588, 0.2937], ["Zn", 0.976, 0.1637, 0.4337], ["Zn", 0.2319, 0.8104, 0.4655], ["O", 0.246, 0.3219, 0.3182], ["O", 0.9924, 0.5635, 0.8], ["N", 0.5614, 0.1517, 0.4096], ["Zn", 0.3859, 0.4763, 0.3616], ["O", 0.3113, 0.3546, 0.7812], ["N", 0.0782, 0.7757, 0.6957], ["O", 0.1883, 0.8707, 0.7951], ["Zn", 0.6566, 0.3279, 0.5938], ["N", 0.4077, 0.1124, 0.7302], ["Zn", 0.141, 0.1439, 0.3509], ["Zn", 0.6864, 0.7948, 0.5527], ["Zn", 0.6027, 0.0393, 0.5805], ["Zn", 0.7718, 0.8809, 0.416], ["Zn", 0.8711, 0.907, 0.734], ["O", 0.7293, 0.1965, 0.7633], ["Zn", 0.1615, 0.0185, 0.4592], ["O", 0.9364, 0.1037, 0.5581], ["O", 0.1996, 0.1909, 0.2211], ["Zn", 0.5404, 0.2829, 0.844], ["O", 0.7208, 0.8158, 0.2711], ["Zn", 0.8121, 0.1325, 0.516], ["Zn", 0.8559, 0.14, 0.7934], ["N", 0.028, 0.4944, 0.2995], ["O", 0.4068, 0.8832, 0.5692], ["Zn", 0.0537, 0.8588, 0.3756], ["O", 0.2263, 0.3066, 0.6677], ["Zn", 0.2315, 0.9439, 0.7297], ["O", 0.3906, 0.8541, 0.6752], ["Zn", 0.5, 0.6536, 0.4527], ["O", 0.5021, 0.3644, 0.5967], ["O", 0.291, 0.6238, 0.8322], ["O", 0.8584, 0.1163, 0.1886], ["Zn", 0.227, 0.081, 0.2642], ["O", 0.6665, 0.9258, 0.366], ["Zn", 0.4154, 0.2828, 0.7429], ["O", 0.0288, 0.3196, 0.8127], ["Zn", 0.0394, 0.4389, 0.3655], ["O", 0.0855, 0.9337, 0.3042], ["Zn", 0.131, 0.2017, 0.8047], ["Zn", 0.7061, 0.6234, 0.3747], ["N", 0.9311, 0.9693, 0.6645], ["Zn", 0.0047, 0.9651, 0.5663], ["Zn", 0.6431, 0.6324, 0.2471], ["O", 0.2056, 0.8074, 0.8828], ["O", 0.129, 0.5852, 0.4115], ["O", 0.2641, 0.3648, 0.5673], ["Zn", 0.8745, 0.5407, 0.3063], ["Zn", 0.0691, 0.3953, 0.8761], ["N", 0.3855, 0.6387, 0.331], ["O", 0.747, 0.6481, 0.6422], ["O", 0.4788, 0.3425, 0.4867], ["O", 0.7677, 0.0245, 0.4586], ["Zn", 0.5068, 0.169, 0.4779], ["Zn", 0.5232, 0.0795, 0.7788], ["Zn", 0.1614, 0.4866, 0.4644], ["Zn", 0.3802, 0.052, 0.374], ["Zn", 0.5618, 0.1398, 0.2737], ["O", 0.8217, 0.6283, 0.2518], ["Zn", 0.5978, 0.3024, 0.3579], ["N", 0.7993, 0.4482, 0.4487], ["Zn", 0.9399, 0.936, 0.8591], ["O", 0.4898, 0.8854, 0.7881], ["O", 0.1953, 0.6493, 0.5093], ["Zn", 0.8513, 0.069, 0.622], ["Zn", 0.0127, 0.7265, 0.7667], ["Zn", 0.0378, 0.212, 0.2259], ["O", 0.645, 0.8054, 0.7215], ["O", 0.2681, 0.1345, 0.3984], ["O", 0.8298, 0.718, 0.7568], ["O", 0.5101, 0.4636, 0.7124], ["Zn", 0.0349, 0.5444, 0.2298], ["N", 0.8548, 0.787, 0.5432], ["Zn", 0.1903, 0.6885, 0.6781], ["Zn", 0.5578, 0.8029, 0.3146], ["O", 0.9094, 0.2394, 0.6604], ["O", 0.7983, 0.9772, 0.8357], ["N", 0.6906, 0.688, 0.4382], ["Zn", 0.4546, 0.7787, 0.7275], ["O", 0.9571, 0.4722, 0.8988], ["Zn", 0.6409, 0.4798, 0.4511], ["Zn", 0.2262, 0.8483, 0.2968], ["N", 0.7035, 0.3259, 0.2991], ["O", 0.5239, 0.4493, 0.2308], ["Zn", 0.9707, 0.6111, 0.4315], ["Zn", 0.3439, 0.3541, 0.257], ["Zn", 0.0614, 0.5444, 0.5576], ["N", 0.1873, 0.0277, 0.5974], ["N", 0.1299, 0.091, 0.8616], ["O", 0.4282, 0.8009, 0.4458], ["Zn", 0.8747, 0.7631, 0.477], ["O", 0.5024, 0.6484, 0.5254], ["Zn", 0.8153, 0.4091, 0.7719], ["Zn", 0.5869, 0.9857, 0.421], ["Zn", 0.8243, 0.3936, 0.5122], ["Zn", 0.0406, 0.1705, 0.6892], ["O", 0.4504, 0.3646, 0.8828], ["Zn", 0.1015, 0.2606, 0.5312], ["Zn", 0.8491, 0.0816, 0.3476], ["H", 0.2243, 0.4655, 0.1967], ["H", 0.2051, 0.8041, 0.209], ["H", 0.5234, 0.1629, 0.1806], ["H", 0.4932, 0.9052, 0.2409], ["H", 0.2426, 0.8043, 0.914], ["H", 0.2751, 0.6034, 0.8663], ["H", 0.8632, 0.4114, 0.8865], ["H", 0.5078, 0.4276, 0.908]]}, "definitions": "The barrier for holes is the channel's valence edge less the insulator's, and that for electrons is the insulator's conduction edge less the channel's. By our own rule, the glass's valence edge passes over one filled level for every 20 anions, which in oxides usually puts it 0.2 to 0.7 eV under the highest, and with nitrogen can put it further. Its conduction edge passes over up to as many empty levels that are spread over fewer than ten atoms.", "run_times": ["r²SCAN and HSE06 on the channel in our DFT code, 2 runs (3 to 12 atoms): 22 to 28 s each on 16 vCPUs (AMD EPYC, Intel Xeon).", "melt, quench and vibrations of the glass with PET-MAD, 6 runs (147 atoms): 2,649 to 4,424 s each on 4 vCPUs (AMD EPYC).", "r²SCAN relaxation of the glass in our DFT code, with no result: 371 s on 16 vCPUs (AMD EPYC).", "r²SCAN relaxation of the glass in our DFT code, 5 runs (147 atoms): 238 to 810 s each on 16 vCPUs (AMD EPYC, Intel Xeon).", "levels of the glass in our DFT code, once with HSE06 and twice with dielectric-dependent PBE0, 5 runs (147 atoms): 733 to 990 s each on 16 vCPUs (AMD EPYC).", "melt and quench of the film with PET-MAD, 16 runs (172 atoms): 2,183 to 4,288 s each on 4 vCPUs (AMD EPYC).", "relaxation of the sheet on the film with PET-MAD and D3, 16 runs (208 atoms): 386 to 976 s each on 4 vCPUs (AMD EPYC, Intel Xeon).", "r²SCAN+rVV10 relaxation of the stack in our DFT code, 16 runs (208 atoms): 102 to 219 s each on 16 vCPUs (AMD EPYC, Intel Xeon)."]}